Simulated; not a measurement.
{"formula": "CaCu2Ga5", "space_group": "Immm", "property": "plasma frequency and Fermi velocity", "method": {"name": "r²SCAN", "program": "The DFT code and BoltzTraP2 26.3.1", "known_error": "In our tests on 28 metals, its plasma frequencies missed the measured ones by 13% in the median and were mostly too high, most of all in the magnets Fe and FeSn, at 1.7 and 2.6 times the measured."}, "notes": ["BoltzTraP2 interpolated the bands from 1146 irreducible k-points. The sums over the Fermi surface are at 300 K, without spin–orbit coupling. The plasma frequency is Drude's, unscreened. All electrons are taken to have one mean free path λ, which isn't calculated. Correlations that make electrons heavier are left out."], "structure": {"cell": {"a": 3.96, "b": 7.093, "c": 9.696}, "sites": [["Ca", "2a", 0, 0, 0], ["Cu", "4j", 0.5, 0, 0.2534], ["Ga", "2d", 0.5, 0, 0.5], ["Ga", "8l", 0, 0.1914, 0.3513]], "relaxed_in": "r²SCAN", "starting_structure": "a calculated one from the Alexandria database"}, "values": {"plasma_frequency_eV": 5.66, "rms_fermi_velocity_1e5_m_per_s": 9.19, "resistivity_times_mean_free_path_1e-16_ohm_m2": 14.7, "lowest_plasma_frequency_eV": 4.89, "highest_plasma_frequency_eV": 6.66, "resistivity_times_mean_free_path_along_best_axis_1e-16_ohm_m2": 10.9, "resistivity_times_mean_free_path_along_worst_axis_1e-16_ohm_m2": 18.6}, "ground_state": {"method": "r²SCAN", "program": "dft", "energy_above_hull_meV_per_atom": 33, "magnetic_order": "none"}, "notes_on_the_results": {"notes": ["The plasma frequency is 6.66 eV along a, 5.27 along c and 4.89 along b, with a root mean square of 5.66. On their own k-mesh, these sums have 0.25 states per eV and atom at the Fermi level.", "The resistivity times λ is 10.9 × 10⁻¹⁶ Ω m² along a, 17.2 along c and 18.6 along b, with a harmonic mean of 14.7.", "The remaining notes are on the crystal's structure and ground state.", "The crystal's relaxation began in space group C2/m with 8 atoms in the primitive cell, and ended within 0.03 Å of the higher symmetry of space group Immm."]}, "run_times": {"this_property": ["r²SCAN single point with band energies, 5 runs (8 atoms, 320 k-points): from 10 s (bands at 154 k-points) to 25 s (bands at 1,146 k-points) on 16 vCPUs, summing to 80 s.", "BoltzTraP2, band interpolation and Boltzmann transport, 3 runs (8 atoms, 4 bands): from 9 s (154 irreducible k-points) to 15 s (1,146 irreducible k-points) on 4 vCPUs (AMD EPYC), summing to 34 s.", "Together these used 24 vCPU-minutes."]}}